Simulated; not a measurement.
{"formula": "C4H4ILiO5", "space_group": "P2_1/c", "property": "Bader charges", "method": {"name": "r²SCAN+rVV10, with Bader's analysis of the density", "program": "our DFT code", "known_error": "In our tests on over 100 crystals, our DFT code's and VASP's mean charges of an element differed by 0.01 e in the median, and by about 0.3 e at most, in perchlorates, where our DFT code's match a calculation with all the electrons."}, "notes": ["Sites are numbered by element in the order of the structure's list, and are given only where an element's atoms differ by 0.05 e or more.", "A Bader charge is not an oxidation state: in a salt it's usually smaller, and in an alloy it also counts how the atoms share the space.", "Our own script averages the atoms' charges, and gives any maximum of the density on a bond between two like atoms of a non-metal or metalloid to those atoms.", "The values leave out spin–orbit coupling.", "The remaining notes are on the crystal's structure and ground state.", "The gap in r²SCAN+rVV10 is typically 20 to 30% too narrow, by our tests.", "With spin–orbit coupling a gap in r²SCAN+rVV10 is usually too narrow, so it needn't be nearer the real one than the gap without."], "caution": "The crystal's structure or ground state is in some doubt; see the notes after the results.", "values": {"mean_charges_e": {"Li": 0.91, "H": 0.5, "C": 0.81, "O": -1.27, "I": 0.2}, "charges_of_unlike_sites_e": {"H1": 0.13, "H2": 0.65, "H3": 0.63, "H4": 0.6, "C1": 0.02, "C2": 1.69, "C3": 1.79, "C4": -0.26, "O1": -1.33, "O2": -1.28, "O3": -1.22, "O4": -1.28, "O5": -1.25}, "mean_basin_volumes_Å3": {"Li": 3.1, "H": 2.8, "C": 8.0, "O": 18.0, "I": 43.8}}, "structure": {"cell": {"a": 7.325, "b": 6.651, "c": 15.644, "beta": 107.95}, "sites": [["Li", "4e", 0.1509, 0.0366, 0.4659], ["H", "4e", 0.1264, 0.5809, 0.2027], ["H", "4e", 0.2444, 0.6009, 0.4362], ["H", "4e", 0.3666, 0.1731, 0.0362], ["H", "4e", 0.4538, 0.2237, 0.4696], ["C", "4e", 0.1699, 0.7289, 0.2307], ["C", "4e", 0.1907, 0.7515, 0.3268], ["C", "4e", 0.1989, 0.6917, 0.5817], ["C", "4e", 0.2076, 0.6331, 0.6763], ["O", "4e", 0.0949, 0.6607, 0.048], ["O", "4e", 0.1785, 0.5875, 0.8624], ["O", "4e", 0.2227, 0.5786, 0.3698], ["O", "4e", 0.2999, 0.5951, 0.5437], ["O", "4e", 0.3758, 0.1981, 0.5082], ["I", "4e", 0.3105, 0.1554, 0.2176]], "relaxed_in": "r²SCAN+rVV10", "starting_structure": "a measured one from the Crystallography Open Database"}, "ground_state": {"method": "r²SCAN+rVV10", "program": "our DFT code", "energy_above_hull_meV_per_atom": 177, "magnetic_order": "none"}, "notes_on_the_results": {"notes": ["The remaining notes are on the crystal's structure and ground state.", "Its volume ends 7% smaller than in the measured structure from which it began. The calculation leaves out thermal and zero-point expansion.", "The ground state's band edges weren't searched for again with spin–orbit coupling, so its gap with that may be too wide."]}, "run_times": {"this_property": ["Our DFT code, r²SCAN+rVV10 single point with Bader charges (60 atoms, 60 k-points): 36 s on 16 vCPUs (AMD EPYC)."]}}